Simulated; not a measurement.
{"title": "On Ni(111) with an adatom, one Ni atom takes 2 Cl and then 1 N₂H₄", "sort": "ligands on a metal's adatom", "process": "A model of a step in thermal atomic layer etching. Materials and reagents are varied systematically, so this pair needn't be a known or workable etch.", "surface": "Ni(111) with an adatom. The reacting atom is the added Ni. It starts with 3 Ni as neighbours.", "notation": "Each energy is that of its equation's right side less the left, so it's negative where energy is released. What isn't in square brackets is a gas.", "series": [{"series": "On metals with an adatom, a metal atom takes 2 Cl and then 1 N₂H₄", "what_changes": "the surface", "here": "Ni(111) with an adatom"}, {"series": "On a face-centred cubic metal's (111) face with an adatom, a metal atom takes 2 Cl and then 1 N₂H₄", "what_changes": "the metal", "here": "Ni"}, {"series": "On Ni(111) with an adatom, one Ni atom takes 2 Cl and then 1 of a neutral base", "what_changes": "the ligand", "here": "N₂H₄"}, {"series": "On Ni(111) with an adatom, one Ni atom takes 2 Cl and then one N₂H₄ after another", "what_changes": "their number", "here": 1}], "method": {"slab": "The slab was cut from the crystal at r²SCAN+rVV10's lattice, with 3 atomic layers, of which the lowest is held at the bulk's places. One further atom sits where the crystal would go on. For this record DFT relaxed all but the 25 held atoms of the slab's 76 (Ni₇₆), in a periodic cell of 12.25 by 12.25 Å at 60° (1.30 nm²) that is 25 Å high.", "dft": "Plane-wave PAW DFT in our DFT code, with a cutoff of 570 eV (around which the plane waves fade out), a 3×3 mesh of k-points centred on Γ, Gaussian smearing of 0.1 eV and a dipole correction. Each gas is one molecule in a box, at the same cutoff. Structures were converged on r²SCAN+rVV10's own forces, to 0.03 eV/Å unless a doubt says otherwise, by our optimiser, in which a learned potential only chooses the next point. Each energy is then a single point with a search for lower electronic states, magnetic ones included. That search keeps the metal's magnetic order.", "search": "Each changed surface was searched with the potential PET-MAD-S 1.6, learned from r²SCAN without spin, with D3(BJ) added, in 144 to 192 relaxations from random starts, short hot dynamics and ligands placed anew. The lowest forms were then annealed and ranked again by a second learned potential, for further starts. Only forms in which every ligand is whole and bonded to the reacting atom, and no other metal atom has moved by over 1.6 Å, were counted. Each ligand also had to be no more than 0.3 Å further from the adatom than from the terrace. More starts were then made from these states' forms and their relatives' (with other ligands, or more or fewer, on this slab or a like one), and most were first relaxed and ranked with a second learned potential. Such a start led DFT to the given form of [the surface with 2 Cl and 1 N₂H₄ on its Ni atom]. This record's counts and times leave out that ranking, and the starts that weren't kept. Molecules' shapes and spins were searched with the learned potential OrbMol-v2. DFT relaxed the lowest one or few of each, and its own lowest is given. A lower form may exist.", "crystal": "The bulk crystal is Ni in the space group Fm-3m, relaxed in r²SCAN+rVV10, with a 23×23×23 mesh of k-points."}, "known_errors": ["This sort of step hasn't been checked against measurements on surfaces.", "A search with twice the effort and another seed led DFT to a form of one of the changed surfaces over 0.1 eV lower in 11 of 46 repeated cases (by up to 1.33 eV). Those repeats were made without any deeper search. On halides, slabs with 1.5 to 2.1 times the atoms changed 12 cases' energies by 0.076 eV on average (2.1% of their mean size), and by at most 0.22. VASP, on the same structures and where it found the same total moments, changed 26 cases' energies by 0.035 eV on average (1.3% of their mean size), and by at most 0.18. A finer k-mesh changed 24 cases' energies by 0.007 eV on average (0.2% of their mean size), and by at most 0.08.", "Molecules and crystals passed our check of the changes between like cases, against measured or tabulated enthalpies, which include the vibrations that these energies lack. r²SCAN+rVV10's mean errors, with their shares of the enthalpies' mean size, were 0.17 eV (5%) for 19 sublimations of halides, 0.10 eV (9%) for 13 gaseous dimers and adducts, 0.31 eV (33%) for 9 gas reactions that each exchange two to four F for Cl (half of it from InF₃ alone) and 0.33 eV (35%) for 4 reactions that form gaseous acetylacetonates. In the first two groups its values mostly lie above the enthalpies. On r²SCAN+rVV10's structures the four shares were 4, 8, 50 and 52% in HSE06-D3(BJ); 11, 10, 39 and 46% in rev-vdW-DF2; 43, 42, 41 and 53% in RPBE; 4, 5, 35 and 24% in ωB97M-V.", "Energies are electronic ones, extrapolated to no smearing, with no zero-point, thermal or entropy terms and no spin–orbit coupling. They hold for this slab and coverage, and the slab's size wasn't varied for this case.", "These are differences between minima. No barrier was calculated, nor any decomposition of the ligands, and each gas is the one written molecule, though some would condense or form larger ones."], "values": [{"quantity": "energy to take up the last ligand", "definition": "[the surface with 2 Cl on its Ni atom] + N₂H₄ → [the surface with 2 Cl and 1 N₂H₄ on its Ni atom]", "eV": {"r²SCAN+rVV10": -1.74, "rev-vdW-DF2": -1.46, "RPBE": -0.52}}, {"quantity": "energy for the atom to leave with its ligands", "definition": "[the surface with 2 Cl and 1 N₂H₄ on its Ni atom] → [the surface without its Ni atom] + NiCl₂(N₂H₄)", "eV": {"r²SCAN+rVV10": 3.66, "rev-vdW-DF2": 3.49, "RPBE": 1.59}, "agreement": "The 2 methods with dispersion agree on the sign, and span 0.17 eV, or 5% of r²SCAN+rVV10's value. RPBE, without dispersion, has the same sign as r²SCAN+rVV10."}, {"quantity": "energy of the whole removal from this site", "definition": "[the starting surface] + 2 HCl + N₂H₄ → [the surface without its Ni atom] + NiCl₂(N₂H₄) + H₂", "eV": {"r²SCAN+rVV10": -1.63, "rev-vdW-DF2": -0.87, "RPBE": -0.95}, "agreement": "The 2 methods with dispersion agree on the sign, and span 0.76 eV, or 47% of r²SCAN+rVV10's value. RPBE, without dispersion, has the same sign as r²SCAN+rVV10."}, {"quantity": "energy of the whole removal from the bulk crystal", "definition": "[one Ni atom's share of the bulk crystal] + 2 HCl + N₂H₄ → NiCl₂(N₂H₄) + H₂", "eV": {"r²SCAN+rVV10": -0.33, "rev-vdW-DF2": 0.27, "RPBE": 0.04}, "agreement": "The 2 methods with dispersion disagree on the sign, and span 0.60 eV, or 182% of r²SCAN+rVV10's value. RPBE, without dispersion, has the opposite sign to r²SCAN+rVV10."}], "states": {"about": "All of these are r²SCAN+rVV10's, unless a key names another method. An atom's number is its place in the cell, and a bonded neighbour is any atom within about 1.3 times the sum of the covalent radii. Atoms' moments are Hirshfeld's. Where a molecule has no bound empty level, its LUMO is a state of its box. A d band's centre is taken from 10 eV below the Fermi level to 5 eV above. The dipole is the whole cell's, and is positive where its positive end is on top. Numbers differ from state to state. Positions are those of the reacting atom, its ligands and their bonded neighbours, or of the atoms around a vacancy, with the vacuum along +z.", "each": [{"state": "the starting surface", "formula": "Ni₇₆", "bonded_neighbours_Å": {"Ni76": "Ni68 2.29, Ni63 2.29, Ni64 2.29"}, "bonds_that_tie_it_to_the_surface_Å": {"Ni76": [2.29, 2.29, 2.29]}, "bader_charges_e": {"Ni76": 0.11}, "moments_muB": {"cell": 57.76, "Ni76": 0.97}, "work_function_eV": 4.6, "d_band_centres_from_the_fermi_level_eV": {"Ni76": -1.44}, "cell's_moment_by_method_muB": {"r²SCAN+rVV10": 57.8, "rev-vdW-DF2": 52.6, "RPBE": 52.8}, "dipole_e_Å": 0.22, "positions_Å": "Ni63 7.34 4.24 9.96; Ni64 9.81 4.24 9.96; Ni68 8.58 6.38 9.96; Ni76 8.57 4.95 11.76"}, {"state": "the surface with 2 Cl on its Ni atom", "formula": "Ni₇₆Cl₂", "other_starts_relaxed_by_dft_lie_higher_by_eV": [0.0, 0.0, 0.0, 0.0], "bonded_neighbours_Å": {"Ni76": "Cl77 2.15, Cl78 2.15, Ni63 2.35, Ni68 2.36"}, "bonds_that_tie_it_to_the_surface_Å": {"Ni76": [2.35, 2.36]}, "ligands'_bonds_to_metal_atoms_Å": ["Cl: Cl77–Ni67 2.27, Cl77–Ni76 2.15", "Cl: Cl78–Ni64 2.28, Cl78–Ni76 2.15"], "rise_from_its_starting_place_Å": 0.17, "bader_charges_e": {"Ni76": 0.49, "Cl77": -0.54, "Cl78": -0.54, "sum over the ligands": -1.08}, "moments_muB": {"cell": 57.44, "Ni76": 0.7, "Cl77": 0.03, "Cl78": 0.03}, "work_function_eV": 5.01, "d_band_centres_from_the_fermi_level_eV": {"Ni76": -1.54}, "dipole_e_Å": -0.07}, {"state": "the surface with 2 Cl and 1 N₂H₄ on its Ni atom", "formula": "Ni₇₆N₂H₄Cl₂", "other_starts_relaxed_by_dft_lie_higher_by_eV": [0.45, 0.45], "bonded_neighbours_Å": {"Ni76": "N79 2.08, Cl78 2.23, Cl77 2.31, Ni59 2.34, Ni54 2.39, Ni55 2.63"}, "bonds_that_tie_it_to_the_surface_Å": {"Ni76": [2.34, 2.39, 2.63]}, "ligands'_bonds_to_metal_atoms_Å": ["Cl: Cl77–Ni55 2.37, Cl77–Ni75 2.49, Cl77–Ni76 2.31", "Cl: Cl78–Ni58 2.29, Cl78–Ni76 2.23", "N₂H₄: N79–Ni76 2.08, N80–Ni60 2.06"], "rise_from_its_starting_place_Å": 0.12, "bader_charges_e": {"Ni76": 0.59, "Cl77": -0.59, "Cl78": -0.58, "N79": -0.72, "sum over the ligands": -1.02}, "moments_muB": {"cell": 57.48, "Ni76": 0.93, "Cl77": 0.06, "Cl78": 0.06, "N79": 0.02}, "work_function_eV": 4.02, "d_band_centres_from_the_fermi_level_eV": {"Ni76": -1.81}, "cell's_moment_by_method_muB": {"r²SCAN+rVV10": 57.5, "rev-vdW-DF2": 52.4, "RPBE": 52.6}, "dipole_e_Å": 0.64, "positions_Å": "Ni54 7.31 -0.01 9.90; Ni55 9.79 -0.01 9.99; Ni58 6.12 2.13 10.10; Ni59 8.57 2.14 9.88; Ni60 11.03 2.13 10.13; Ni75 8.57 -2.13 10.03; Ni76 8.24 0.96 11.88; Cl77 9.41 -1.02 12.10; Cl78 6.40 2.12 12.37; N79 9.65 2.22 12.76; N80 10.96 2.00 12.19; H81 9.34 3.14 12.43; H82 9.70 2.24 13.78; H83 11.65 2.62 12.61; H84 11.22 1.04 12.41"}, {"state": "N₂H₄", "formula": "N₂H₄", "other_starts_relaxed_by_dft_lie_higher_by_eV": [0.12], "bader_charges_e": {"N1": -0.69}}, {"state": "the surface without its Ni atom", "formula": "Ni₇₅", "moments_muB": {"cell": 57.36}, "work_function_eV": 4.89, "dipole_e_Å": 0.0}, {"state": "NiCl₂(N₂H₄)", "formula": "NiN₂H₄Cl₂", "other_starts_relaxed_by_dft_lie_higher_by_eV": [0.3, 0.3], "bonded_neighbours_Å": {"Ni1": "N4 2.00, Cl2 2.11, Cl3 2.12"}, "bader_charges_e": {"Ni1": 1.01, "Cl2": -0.6, "Cl3": -0.61, "N4": -0.72}, "moments_muB": {"molecule": 2.0, "Ni1": 1.57, "Cl2": 0.15, "Cl3": 0.14}, "homo_lumo_gap_eV": {"r²SCAN+rVV10": 1.57}, "positions_Å": "Ni1 7.00 6.92 8.49; Cl2 6.40 7.75 6.64; Cl3 6.85 6.19 10.47; N4 8.94 7.40 8.49; N5 9.26 8.49 9.40; H6 9.25 7.69 7.57; H7 9.53 6.63 8.77; H8 8.71 9.29 9.07; H9 8.82 8.22 10.28"}, {"state": "HCl", "formula": "HCl", "bonded_neighbours_Å": {"H1": "Cl2 1.28"}, "bader_charges_e": {"H1": 0.29, "Cl2": -0.29}}, {"state": "H₂", "formula": "H₂", "bonded_neighbours_Å": {"H1": "H2 0.74"}, "bader_charges_e": {"H1": 0.0, "H2": 0.0}}]}, "run_times": ["r²SCAN+rVV10 relaxation in our DFT code, with the learned potential PET-MAD choosing the steps, 11 runs (75 to 84 atoms): 393 to 2,331 s each on 32 vCPUs (AMD EPYC, AMD EPYC 9755, Intel Xeon).", "r²SCAN+rVV10 single point in our DFT code, with a search for lower electronic states, 11 runs (75 to 84 atoms): 410 to 1,185 s each on 32 vCPUs (AMD EPYC, AMD EPYC 9755, Intel Xeon).", "rev-vdW-DF2 single point in our DFT code, with a search for lower electronic states, 4 runs (75 to 84 atoms): 137 to 422 s each on 32 vCPUs (AMD EPYC, AMD EPYC 9755).", "RPBE single point in our DFT code, with a search for lower electronic states, 4 runs (75 to 84 atoms): 139 to 445 s each on 32 vCPUs (AMD EPYC, AMD EPYC 9755, Intel Xeon).", "search for low forms with the learned potential PET-MAD and D3(BJ), 4 runs (75 to 84 atoms): 993 to 1,899 s each on 16 vCPUs (AMD EPYC).", "anneals by molecular dynamics, and relaxations with a learned potential, and not DFT, 3 runs (75 to 84 atoms): 42 to 129 s each on one shared H100.", "search for a molecule's low forms with the learned potential OrbMol-v2, 4 runs (2 to 9 atoms): 9 to 59 s each on 8 vCPUs (AMD EPYC).", "r²SCAN+rVV10 relaxation of a molecule in our DFT code, with the learned potential OrbMol-v2 choosing the steps, 7 runs (2 to 9 atoms): 10 to 154 s each on 16 vCPUs (AMD EPYC, Intel Xeon).", "r²SCAN+rVV10 single point of a molecule in our DFT code, with a search for lower electronic states, 6 runs (2 to 9 atoms): 27 to 452 s each on 8 vCPUs (AMD EPYC, Intel Xeon).", "rev-vdW-DF2 single point of a molecule in our DFT code, with a search for lower electronic states, 3 runs (2 to 6 atoms): 16 to 45 s each on 8 vCPUs (AMD EPYC).", "RPBE single point of a molecule in our DFT code, with a search for lower electronic states, 3 runs (2 to 6 atoms): 8 to 24 s each on 8 vCPUs (AMD EPYC).", "r²SCAN+rVV10 single point of a molecule in our DFT code, with a search for lower electronic states (9 atoms): 67 s on 16 vCPUs (AMD EPYC).", "rev-vdW-DF2 single point of a molecule in our DFT code, with a search for lower electronic states (9 atoms): 82 s on 16 vCPUs (AMD EPYC 9755).", "RPBE single point of a molecule in our DFT code, with a search for lower electronic states (9 atoms): 21 s on 16 vCPUs (AMD EPYC).", "r²SCAN+rVV10 single point of the bulk crystal in our DFT code, with a search for lower electronic states (1 atoms): 4 s on 16 vCPUs (AMD EPYC).", "rev-vdW-DF2 single point of the bulk crystal in our DFT code, with a search for lower electronic states (1 atoms): 5 s on 16 vCPUs (AMD EPYC).", "RPBE single point of the bulk crystal in our DFT code, with a search for lower electronic states (1 atoms): 5 s on 16 vCPUs (AMD EPYC)."]}